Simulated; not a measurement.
{"formula": "Ba3Cr2PuO9", "space_group": "P-3m1", "property": "electric field gradients and quadrupole couplings", "method": {"name": "r²SCAN+U (U = 1 eV on Cr and 1 eV on Pu)", "program": "dft", "known_error": "In our tests on 74 crystals, none a known magnet or with a U, 83 quadrupole couplings lay typically 10% from the measured ones, but small ones can be far off, and in four salts with nearly degenerate d orbitals Fe's Mössbauer splittings were mostly 1.6 to 3 times too large."}, "notes": ["The gradients are for atoms at rest. Vzz is the tensor's principal value of largest size. A coupling is the size of eQVzz/h, for the isotope's tabulated quadrupole moment Q (Stone, IAEA, INDC(NDS)-0833, 2021). A site's number counts its element's sites in the structure's order.", "Spin–orbit coupling is left out, which can move the gradients at and beside Pu. In our tests it moved some heavy elements' by next to nothing, and Bi's in Bi₂Se₃ by over half.", "The gradients are those of the magnetic state, whose order, uneven filling of the orbitals or slight distortion can give a site a gradient or an asymmetry that the structure's symmetry forbids. Where it makes a site's atoms differ, the largest is given. An NQR line leaves out the hyperfine field of that order, which would split it.", "The remaining notes are on the crystal's structure and ground state.", "In our tests on oxides, the gap in r²SCAN with a U missed measured ones by 0.5 eV on average, and was about as often too wide as too narrow.", "With spin–orbit coupling a gap in r²SCAN+U is usually too narrow, so it needn't be nearer the real one than the gap without.", "r²SCAN+U can choose the wrong magnetic order, or give one to a crystal that really has none."], "caution": "The crystal's structure or ground state is in some doubt; see the notes after the results.", "structure": {"cell": {"a": 5.738, "c": 7.124}, "sites": [["Ba", "1a", 0, 0, 0], ["Ba", "2d", "1/3", "2/3", 0.3127], ["Cr", "2d", "1/3", "2/3", 0.8488], ["Pu", "1b", 0, 0, 0.5], ["O", "3e", 0.5, 0, 0], ["O", "6i", 0.1698, 0.8302, 0.6708]], "relaxed_in": "r²SCAN+U (U = 1 eV on Cr and 1 eV on Pu)", "starting_structure": "a calculated one from the Alexandria database"}, "values": {"sites": {"Ba1": {"Vzz_1e21_V_per_m2": 5.72, "asymmetry": 0.0, "isotope": "137Ba", "quadrupole_coupling_size_MHz": 32.7, "highest_NQR_line_MHz": 16.3}, "Ba2": {"Vzz_1e21_V_per_m2": -0.56, "asymmetry": 0.0, "isotope": "137Ba", "quadrupole_coupling_size_MHz": 3.19, "highest_NQR_line_MHz": 1.6}, "Cr": {"Vzz_1e21_V_per_m2": -0.107, "asymmetry": 0.0, "isotope": "53Cr", "quadrupole_coupling_size_MHz": 0.387, "highest_NQR_line_MHz": 0.194}, "Pu": {"Vzz_1e21_V_per_m2": null}, "O1": {"Vzz_1e21_V_per_m2": 8.0, "asymmetry": 0.03, "Vzz_axis": "towards a neighbouring Cr", "isotope": "17O", "quadrupole_coupling_size_MHz": 4.95, "highest_NQR_line_MHz": 1.48}, "O2": {"Vzz_1e21_V_per_m2": 4.89, "asymmetry": 0.4, "Vzz_axis": "along its bonds to Cr and Pu", "isotope": "17O", "quadrupole_coupling_size_MHz": 3.03, "highest_NQR_line_MHz": 0.883}}}, "ground_state": {"method": "r²SCAN+U", "program": "dft", "energy_above_hull_meV_per_atom": 62, "magnetic_order": "antiferromagnetic"}, "notes_on_the_results": {"notes": ["In 10²¹ V/m², Vzz comes out as +2.94 (asymmetry 0.00) at Pu. That isn't given as a value, since the f shell may be partly filled, and this calculation can't be relied on for which of its orbitals are filled.", "By Löwdin's projections, O1's p orbital along the axis of Vzz holds 1.55 electrons, and the two across it 1.72 each on average; O2's p orbital along the axis of Vzz holds 1.52 electrons, and the two across it 1.65 each on average. These counts move charge from anions to cations, so they compare only between sites with like neighbours, and to about 0.03 electron. In our tests an imbalance of under 0.2 electron followed the gradient poorly.", "The remaining notes are on the crystal's structure and ground state.", "The ground state's moments on plutonium are the spins alone, without the orbital moments that spin–orbit coupling brings. The real moments on plutonium, and their order, may be quite different, or they may vanish.", "The electrons with a U may settle in several states, and this is the lowest that a search found in this cell."]}, "run_times": {"this_property": ["r²SCAN+U single point with electric field gradients (30 atoms, 144 k-points, spin-polarised): 52 s on 16 vCPUs (Intel Xeon).", "r²SCAN+U single point (30 atoms, 144 k-points, spin-polarised): 60 s on 16 vCPUs (Intel Xeon).", "Together these used 30 vCPU-minutes."]}}